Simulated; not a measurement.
{"formula": "Ca2CoIr3Ge4", "space_group": "P-4m2", "property": "magnetic ground state among collinear orders", "method": {"name": "r²SCAN", "program": "dft", "known_error": "On metals of V to Ni other than oxides and halides in our tests, it told rightly whether a magnet has a net moment or is an antiferromagnet in 82 of 96, made strong magnets' net moments 14% too large on average, and gave moments to 13 of 22 that have no magnetic order. Its competing phases and elements may have used any of our builds. Put on one zero, their energies agreed within 0.13 meV per atom in nine of ten, but about one magnetic run in fifty ended in another state."}, "notes": ["The moments are spins alone, and a site's is that within a sphere whose radius is about 0.4 of its atom's shortest bond.", "The values with spin–orbit coupling rest on a further run, with no atom moved and the spins started along c. All the others leave it out.", "r²SCAN puts the magnetic metals Cr, Fe and Co too low in energy beside many of their compounds, so one that has been made can seem unstable, most of all where that element is among its competing phases.", "Plain r²SCAN's moments in the antiferromagnetic metals that we tested were about right where the measured ones are large, but 1 to 2 μB too high where those are about 2 μB or less. Plain r²SCAN also gives moments, small or large, to many metals that have no magnetic order."], "caution": "Some of these results are doubtful; see the notes after them.", "values": {"magnetic_order": "antiferromagnetic", "kind_of_order_is_decided_in_this_method": true, "net_moment_μB_per_formula_unit": 0.0, "site_moments_μB": {"Co": [0.7, -0.7]}, "with_spin_orbit": {"sizes_of_spin_moments_μB": {"Co": 0.71}}, "without_it_on_the_same_k_points": {"sizes_of_spin_moments_μB": {"Co": 0.75}}, "list_of_orders": [{"order": "the ground state's order (spins opposed in half of the Co–Co pairs at 4.14 Å and none at 10.25 Å)", "energy_meV_per_magnetic_atom": -5.9}, {"order": "spins opposed in half of the Co–Co pairs at 4.14 Å and half at 10.25 Å", "energy_meV_per_magnetic_atom": -4.4}, {"order": "spins opposed in half of the Co–Co pairs at 4.14 Å and all at 10.25 Å", "energy_meV_per_magnetic_atom": -3.5}, {"order": "no moments", "energy_meV_per_magnetic_atom": 0}]}, "structure": {"cell": {"a": 4.148, "c": 10.222}, "sites": [["Ca", "2g", 0, 0.5, 0.2451], ["Co", "1a", 0, 0, 0], ["Ir", "1b", 0.5, 0.5, 0], ["Ir", "2g", 0, 0.5, 0.6319], ["Ge", "1c", 0.5, 0.5, 0.5], ["Ge", "1d", 0, 0, 0.5], ["Ge", "2g", 0, 0.5, 0.8755]], "relaxed_in": "r²SCAN", "starting_structure": "a calculated one from the Alexandria database"}, "ground_state": {"method": "r²SCAN", "program": "dft", "energy_above_hull_meV_per_atom": 68}, "notes_on_the_results": {"notes": ["By their coarse meshes of k-points, the list's energies can be several meV off.", "Spins are opposed in half of the Co–Co pairs at 4.15 Å and in all at 5.87 Å. The spins form alternating (100) layers, 4.1 Å apart. Only some starts reach its moments, and DFT often gives such a metal moments that the real one lacks, so this one's may not be real.", "This is the lowest state found from ten collinear starts. The list's distances and energies, per Co, are from rougher runs with fewer k-points, on the structure relaxed from parallel spins. With the two compared states relaxed and with the full k-points, this state lies 5.3 meV per Co below the state without moments.", "In its magnetic order, a distortion strains the crystal by up to 0.3% and shifts atoms by up to 0.01 Å, which is averaged out in the structure that is given."]}}